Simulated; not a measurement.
{"formula": "ScCoIrAl", "space_group": "F-43m", "property": "relaxed structure and formation energy", "method": {"name": "r²SCAN", "program": "our DFT code", "known_error": "On magnetic metals in our tests, it missed measured formation enthalpies by 0.08 eV per atom and volumes by 2% on average. Its competing phases and elements may have used any of our builds. Put on one zero, their energies agreed within 0.13 meV per atom in nine of ten, but about one magnetic run in fifty ended in another state."}, "notes": ["A learned potential took the relaxation's first steps, and DFT finished it. No distortion of lower symmetry was looked for, except any that an order of spins or orbitals brings, so the crystal may be unstable against one.", "The values with spin–orbit coupling rest on a further run, with no atom moved and the spins started along c. All the others leave it out. In our tests on six compounds, our DFT code and VASP differed by 0.01 eV per atom on average in the coupling's effect on the formation energy.", "The hull is built from a list of measured and predicted phases of these elements, in the same method. Most of those were relaxed by a learned potential and then loosely by DFT, which in a few left the potential's cell as it was.", "In our tests the cohesive energies of 22 transition metals missed by 0.4 eV per atom on average, and a compound carries its elements' errors in proportion.", "The states at the Fermi level are averaged over about 0.1 eV.", "Our list of phases has no other structure of this formula, so none was compared.", "r²SCAN puts the magnetic metals Cr, Fe and Co too low in energy beside many of their compounds, so one that has been made can seem unstable, most of all where that element is among its competing phases. In our tests, the formation energies of CoSb, Co₂P, Zr₂Co, HfCo₂, FeGe, FeSi and Cr₃Si lay about 0.1 to 0.2 eV per atom above measured ones, but those of Pt's alloys with Cr or Fe (CrPt₃, FePt, FePt₃ and Fe₃Pt) lay about as far below.", "r²SCAN can give a metal moments that are too large, or that the real one lacks, and can choose the wrong order."], "caution": "Some of these results are doubtful; see the notes after them.", "structure": {"cell": {"a": 6.114}, "sites": [["Sc", "4a", 0, 0, 0], ["Co", "4c", 0.25, 0.25, 0.25], ["Ir", "4d", 0.75, 0.75, 0.75], ["Al", "4b", 0.5, 0.5, 0.5]], "relaxed_in": "r²SCAN", "before_relaxation": {"source": "a calculated one from the Open Quantum Materials Database", "space_group": "F-43m", "cell": {"a": 6.118}, "sites": [["Sc", "4a", 0, 0, 0], ["Co", "4c", 0.25, 0.25, 0.25], ["Ir", "4d", 0.75, 0.75, 0.75], ["Al", "4b", 0.5, 0.5, 0.5]]}}, "values": {"formation_energy_eV_per_atom": -0.778, "energy_above_hull_meV_per_atom": 51, "cohesive_energy_eV_per_atom": 5.65, "band_gap_eV": 0.0, "states_at_fermi_level_per_eV_per_atom": 0.1, "unenhanced_sommerfeld_coefficient_mJ_per_K2_per_mol_of_atoms": 0.24, "density_g_per_cm3": 9.39, "volume_Å3_per_atom": 14.29, "magnetic_order": "antiferromagnetic", "kind_of_order_is_decided_in_this_method": true, "net_moment_μB_per_formula_unit": 0.0, "formation_energy_with_spin_orbit_eV_per_atom": -0.768, "band_gap_with_spin_orbit_eV": 0.0, "states_at_fermi_level_with_spin_orbit_per_eV_per_atom": 0.12, "dimensions_of_bonding": 3, "is_polar": false, "nearest_neighbours_Å": {"Co–Al": 2.65, "Sc–Co": 2.65, "Sc–Ir": 2.65}, "neighbours": {"Sc": "4 Co at 2.65 Å, 4 Ir at 2.65 Å and 6 Al at 3.06 Å", "Co": "4 Al at 2.65 Å, 4 Sc at 2.65 Å and 6 Ir at 3.06 Å", "Ir": "4 Sc at 2.65 Å, 4 Al at 2.65 Å and 6 Co at 3.06 Å", "Al": "4 Co at 2.65 Å, 4 Ir at 2.65 Å and 6 Sc at 3.06 Å"}, "lowest_mixture_of_other_formulas": [{"formula": "CoAl", "space_group": "Pm-3m", "share_of_atoms": 0.5, "formation_energy_eV_per_atom": -0.537, "structure_is_from": "the Materials Project"}, {"formula": "ScIr", "space_group": "Pm-3m", "share_of_atoms": 0.5, "formation_energy_eV_per_atom": -1.122, "structure_is_from": "the Materials Project"}], "energy_above_that_mixture_meV_per_atom": 51}, "notes_on_the_results": {"notes": ["The formation energy is relative to hcp Sc (ferromagnetic in r²SCAN, unlike the real metal; the moments lower that metal by about 40 meV per Sc atom), ferromagnetic fcc Co (lower in r²SCAN than its usual form), fcc Ir and fcc Al.", "In its magnetic order, a distortion strains the crystal by up to 0.2%, which is averaged out in the structure that is given.", "It has no gap, as the valence and conduction bands overlap, by at least 0.24 eV.", "With spin–orbit coupling it has no gap, as the valence and conduction bands overlap by at least 0.18 eV. Without it there is none, as they overlap by at least 0.24 eV. The two overlaps come from different k-points, so a change in them needn't all be the coupling's."]}, "run_times": {"relaxation_and_ground_state": ["The learned potential PET-OMat, first guess at the structure, which DFT may not use (4 atoms): 11 s on 4 vCPUs (AMD EPYC).", "Our DFT code, r²SCAN single point, 7 runs: from 4 s (4 atoms, 6×6×6 k-mesh, spin-polarised) to 54 s (16 atoms, 128 k-points, spin-polarised, light settings) on 4 vCPUs (Intel Xeon), summing to 2.0 min.", "Our DFT code, r²SCAN single point, 2 runs (spin-polarised): 10 s (8 atoms, 864 k-points) and 31 s (16 atoms, 128 k-points, light settings) on 16 vCPUs (Intel Xeon).", "Our DFT code, r²SCAN relaxation (4 atoms, 9×9×9 k-mesh, spin-polarised, 3 steps): 10 s on 4 vCPUs (Intel Xeon).", "Our DFT code, r²SCAN relaxation, 2 runs (spin-polarised, 5 steps): 27 s (8 atoms, 392 k-points) and 34 s (4 atoms, 16×16×16 k-mesh) on 16 vCPUs (Intel Xeon).", "Our DFT code, r²SCAN single point with band energies, 4 runs (8 atoms, 864 k-points, spin-polarised): from 24 s (bands at 7 k-points) to 72 s (bands at 663 k-points) on 16 vCPUs (Intel Xeon), summing to 2.8 min.", "Our DFT code, r²SCAN single point with density of states (8 atoms, 196 k-points, 1,568-point k-mesh for the density of states, spin-polarised): 23 s on 16 vCPUs (Intel Xeon).", "Our DFT code, r²SCAN+SOC single point with density of states (8 atoms, 196 k-points, 1,568-point k-mesh for the density of states): 42 s on 16 vCPUs (Intel Xeon).", "Our DFT code, r²SCAN+SOC single point with band energies (8 atoms, 196 k-points, bands at 11 k-points): 20 s on 16 vCPUs (Intel Xeon).", "Together these used 1.7 vCPU-hours."]}}